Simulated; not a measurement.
{"property": "adsorption energy", "adsorbate": "SiMe4", "adsorbate_name": "tetramethylsilane", "adsorbate_formula": "C4H12Si", "surface": "amorphous SiO₂ with 4.1 OH per nm²", "series": ["Adsorption of trimethylsilyl compounds, Me3SiX, on amorphous SiO₂ with 4.1 OH per nm², changing the group X", "Adsorption of the methylchlorosilanes on amorphous SiO₂ with 4.1 OH per nm², changing the number of Cl", "Adsorption of the methylsilanes on amorphous SiO₂ with 4.1 OH per nm², changing the number of methyl groups", "Adsorption of the compounds SiX4 on amorphous SiO₂ with 4.1 OH per nm², changing the ligands", "Adsorption of SiMe4 on hydroxylated amorphous oxides, changing the oxide", "Adsorption of SiMe4 on hydroxylated SiO₂, changing its form and face", "Adsorption of SiMe4 on the metals, nitrides and oxides that meet in selective deposition, changing the surface", "Adsorption of SiMe4 on amorphous SiO₂, changing how the surface is ended"], "definition": "The energy of the slab with one adsorbate, less those of the relaxed clean slab and the free adsorbate, so that a negative one means binding. It has no zero-point, thermal or spin–orbit term.", "method": "Plane-wave PAW DFT, with a dipole correction and Gaussian smearing of 0.01 eV, extrapolated to none. r²SCAN+rVV10 relaxed the slabs at a cutoff of 570 eV with the Γ point. rev-vdW-DF2, RPBE-D3, HSE06-D3 and ωB97M-V are self-consistent single points on those structures, at 510 eV (570 for ωB97M-V). D3 is the dftd3 library's, with zero damping for RPBE and Becke–Johnson damping for HSE06. The free adsorbate is in a box, at Γ, relaxed from a conformer that the learned potential OrbMol chose. The DFT code's cutoffs are the middle of a smooth edge, and its single points have its search for lower electronic states. The slab's runs have no spin, and that with the adsorbate was tested for a magnetic state.", "slab": "The slab was cut from a glass that the learned potential PET-MAD-S 1.6 quenched from the melt, and that r²SCAN+rVV10 relaxed to zero stress. Its lower part is held, and the cut bonds there are capped with H or OH. That potential chose which silanols to condense, and annealed the top, and r²SCAN+rVV10 then chose among several forms. Its cell has 60 O, 29 Si and 12 H, and one adsorbate on one side, which is 0.69 per nm².", "search": "The learned potential PET-MAD with D3 and another learned potential proposed poses from 240 starts and 48 further moves. DFT took a few steps in 10 trials, and went on to relax 4. The search was for the whole molecule, and didn't look for its reactions, whose products may lie much lower. Starts were put in contact, so a barrier may lie between the gas and a structure here.", "known_errors": "Against 14 measured energies of small molecules on hydroxylated silica, r²SCAN+rVV10 failed our check. It missed them by 0.51 eV on average (95% of their mean), mostly binding too strongly, and changes between like cases by 0.30 eV (326%). The other methods' errors in the energies were 83% in rev-vdW-DF2, 78% in RPBE-D3, 101% in HSE06-D3 and 93% in ωB97M-V. All but one of those cases set a powder against the best site of a small patch of glass, which has deep hollows and strained Si. They leave out additions across a Si–O bond, by a rule made after the first results. On quartz, the one crystal, r²SCAN+rVV10's error was 5%. None of those adsorbates had Si. In 76 adsorptions of molecules on silicon and, less often, its oxide and nitride, mostly weak ones, the mean differences from our values corrected to CCSD(T) were 8% (0.05 eV) for r²SCAN+rVV10, 10% for rev-vdW-DF2, 12% for ωB97M-V, 15% for RPBE-D3 and 17% for HSE06-D3. In 70 random cases, two searches that were at least as thorough as this one differed by over 0.05 eV in five (by up to 1.2 eV, or about 50%), and in a sixth only one of them found a minimum with the molecule whole. So a lower structure is missed in a few per cent or more. In 25 cases, 1.3 to 2 times the area moved the energy by 0.02 eV on average (1%), and 0.19 at most. In 27 cases on nine crystalline faces, a slab half as thick again moved it by 0.01 eV on average (1%) and 0.08 at most, but on rutile TiO₂(110) the thickness moved it by up to 0.3 eV (12%). ", "notes": ["This is one patch of 1.5 nm² of one glass, whose sites differ from each other and from other patches'. It has strained small rings, and hollows about 5 Å deep.", "The energies here count from a higher, metastable form."], "adsorption_energy_eV": {"r²SCAN+rVV10": -0.63, "rev-vdW-DF2": -0.57, "RPBE-D3": -0.63, "HSE06-D3": -0.74, "ωB97M-V": -0.66}, "agreement": "The 5 functionals agree on the sign. They span 0.17 eV, or 27% of r²SCAN+rVV10's value.", "log10_of_the_desorption_rate_per_s": {"about": "Only an estimate, which takes the binding energy for the barrier. Its prefactor of 1e16 per second is assumed, and could be off by two or three powers of ten. Each 0.1 eV of error in the energy is about another, and r²SCAN+rVV10 mostly binds too strongly, so the true rate is probably higher, and may lie outside the range. A reaction may come first.", "150 °C": {"r²SCAN+rVV10": 8, "range_over_the_functionals": [7, 9]}, "300 °C": {"r²SCAN+rVV10": 10, "range_over_the_functionals": [9, 11]}}, "in_r²SCAN+rVV10": {"geometry": {"about": "A bond here is a distance within 0.4 Å of the sum of two covalent radii, or 0.3 Å with H.", "binding": "No atom of it is within bonding distance of the surface, and it has no ordinary hydrogen bond.", "pair_that_comes_nearest_to_a_bond_ang": {"adsorbate C to surface H": 2.15}, "height_of_its_lowest_C_over_the_outermost_O_ang": -1.57, "its_most_changed_bonds_free_and_adsorbed_ang": {"Si–C": [[1.873, 1.887], [1.873, 1.868], [1.873, 1.868], [1.872, 1.871]]}, "largest_move_in_the_slab_but_for_H_ang": {"O": 0.1}, "shortest_distance_to_its_periodic_images_ang": 7.89}, "parts_of_the_energy_eV": {"straining_the_slab": 0.02, "straining_the_adsorbate": 0.04, "joining_the_two_in_those_shapes": -0.69}, "rVV10's_term_within_the_whole_eV": -0.4, "bader_charges_e": {"net_on_the_adsorbate's_atoms": 0.04}, "dipole_of_the_free_adsorbate_debye": 0.0, "shift_of_the_vacuum_level_on_adsorption_eV": -0.06, "structure": {"about": "In Å, from the slab's nearest atom, with z along the outward normal.", "cell_ang": [[12.048, 0.0, 0.0], [-0.184, 12.041, 0.0], [0.0, 0.0, 32.0]], "adsorbate": ["Si 3.92 -0.92 0.14", "C 4.69 -0.40 -1.49", "H 4.47 0.65 -1.69", "H 4.31 -0.99 -2.33", "H 5.78 -0.51 -1.48", "C 2.11 -0.39 0.10", "H 1.62 -0.90 -0.73", "H 1.63 -0.67 1.04", "H 2.04 0.69 -0.03", "C 3.93 -2.77 0.39", "H 3.53 -3.30 -0.48", "H 3.30 -3.03 1.25", "H 4.93 -3.16 0.58", "C 4.78 -0.05 1.55", "H 4.81 1.03 1.39", "H 5.81 -0.40 1.64", "H 4.28 -0.24 2.50"], "nearest_atoms_of_the_slab": ["H 0.00 0.00 0.00", "O 7.36 -2.16 -2.57", "O 6.45 -4.20 -1.15", "H 7.76 -1.22 -0.03", "O 1.85 -0.34 -3.45", "O 7.51 -2.16 0.08", "O 2.14 2.26 -2.37", "O -0.81 0.47 -0.23", "O 0.30 2.89 -0.69", "O 8.53 0.20 -0.47", "O 3.12 -5.32 -2.83", "Si 7.61 -3.07 -1.22", "Si -0.71 1.73 -1.26", "O 4.31 2.12 -4.52", "O 8.10 1.13 -2.93", "Si 8.40 1.55 -1.38", "O 2.13 -2.99 -3.88", "O 4.94 -6.26 -1.16", "Si 1.35 1.21 -3.34", "Si 1.35 3.55 -1.73", "O 7.25 2.47 -0.73", "O -0.16 1.25 -2.74", "Si 1.48 -1.60 -4.43", "Si 6.33 -5.68 -1.72", "O 6.59 3.09 -3.61", "Si 3.74 -6.67 -2.14", "O -0.54 -3.97 -0.37", "O 4.57 -1.16 -6.11"]}}, "orbital_levels_from_the_vacuum_eV": {"about": "A thin slab's edges differ from a thick crystal's, and may be those of either face. An empty level within 1.2 eV of the vacuum is left out.", "r²SCAN+rVV10": {"clean_slab_over_the_whole_zone": {"highest_filled": -8.15, "lowest_empty": -1.94}, "free_adsorbate": {"highest_filled": -7.26}, "with_the_adsorbate_on_the_mesh": {"highest_filled": -7.26, "lowest_empty": -1.85, "shares_of_those_on_the_adsorbate": [0.99, 0.05]}}, "HSE06": {"clean_slab_over_the_whole_zone": {"highest_filled": -9.09, "lowest_empty": -1.75}, "free_adsorbate": {"highest_filled": -7.92}, "with_the_adsorbate_on_the_mesh": {"highest_filled": -7.89, "lowest_empty": -1.64, "shares_of_those_on_the_adsorbate": [0.99, 0.05]}}}, "runs_below": "They are those on the slab with its adsorbate, and any that ran out of memory. The references' had like inputs, and are left out with their warnings. The first steps were stopped after six on purpose, which the DFT code can call a failure.", "run_times": ["relaxations with a learned potential, and not DFT (118 atoms): 42 s on one shared H100.", "search for poses with the learned potential PET-MAD-S 1.6.0 and D3 (118 atoms): 2,022 s on 16 vCPUs (AMD EPYC).", "r²SCAN+rVV10 first steps from several poses in the DFT code, 3 runs (118 atoms): 150 to 582 s each on 8 vCPUs (AMD EPYC, Intel Xeon).", "r²SCAN+rVV10 relaxation, 4 runs (118 atoms): 51 to 373 s each on 8 vCPUs (AMD EPYC, Intel Xeon).", "r²SCAN+rVV10 single point, 2 runs (118 atoms): 115 to 230 s each on 8 vCPUs (AMD EPYC).", "rev-vdW-DF2 and RPBE single points (118 atoms): 46 s on 8 vCPUs (AMD EPYC).", "HSE06 single point (118 atoms): 14 s on one H200.", "ωB97M-V single point (118 atoms): 22 s on one H200."]}